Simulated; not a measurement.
{"formula": "Ag2SnTe3", "space_group": "Cc", "property": "effective masses", "method": {"name": "r²SCAN+rVV10 without spin–orbit coupling or phonons, as the bare bands' conductivity masses, averaged over each edge's carriers at 300 K", "program": "The DFT code and BoltzTraP2 26.3.1", "known_error": "Our tests don't cover masses that fail their checks, or that are from a gap under 0.1 eV."}, "notes": ["The remaining notes are on the crystal's structure and ground state.", "r²SCAN+rVV10 puts Cu's and Ag's filled d levels too high, so such a compound's gap is typically 0.6 to 1.1 eV too narrow, and can close."], "caution": "Some of these results are doubtful; see the notes after them.", "structure": {"cell": {"a": 7.773, "b": 13.669, "c": 7.814, "beta": 108.41}, "sites": [["Ag", "4a", 0, 0.0878, 0], ["Ag", "4a", 0.0363, 0.2592, 0.5285], ["Sn", "4a", 0.0391, 0.414, 0.034], ["Te", "4a", 0.3881, 0.0813, 0.1495], ["Te", "4a", 0.4082, 0.249, 0.6565], ["Te", "4a", 0.4105, 0.4144, 0.131]], "relaxed_in": "r²SCAN+rVV10", "starting_structure": "a calculated one from the Open Quantum Materials Database"}, "values": {"electron_mass_mₑ": null, "hole_mass_mₑ": null}, "ground_state": {"method": "r²SCAN+rVV10", "program": "dft", "energy_above_hull_meV_per_atom": 39, "magnetic_order": "none"}, "notes_on_the_results": {"notes": ["Carrier masses, by BoltzTraP2 on the DFT code's bands in r²SCAN+rVV10 without spin–orbit coupling, whose gap is 0.10 eV. They are averaged over the carriers in all of a band edge's valleys at 300 K, with one relaxation time. Below, k is in the reciprocal axes of the conventional cell. The figures in these notes are only a guide, and aren't given as values.", "Electrons, whose edge lies at Γ: 0.048 mₑ at 2° from c, 0.089 along b and 0.095 at 2° from the normal to the bc plane, with a harmonic mean of 0.071. Their density-of-states mass, with all bands and valleys, is 0.064 mₑ. At the edge's own wavevector, the next band lies 0.59 eV higher. Among the states within 0.1 eV of the edge, that vertical distance falls to about 0.50 eV.", "Holes, whose edge lies at a point near k = (0.09, 0, −0.01): 0.15 mₑ at 3° from the normal to the ab plane, 0.87 along b and 1.30 at 3° from a, with a harmonic mean of 0.35. Their density-of-states mass, with all bands and valleys, is 1.03 mₑ. At the edge's own wavevector, the next band lies 0.14 eV lower. Among the states within 0.1 eV of the edge, that vertical distance falls to about 0.02 eV.", "With a gap under 0.1 eV the masses are unsure, since a slight error in the levels could close it, or change a light mass greatly."]}, "run_times": {"this_property": ["r²SCAN+rVV10 single point with band energies, 6 runs (12 atoms, 4×4×4 k-mesh): from 19 s (bands at 46 k-points) to 59 s (bands at 320 k-points) on 16 vCPUs (AMD EPYC), summing to 4.3 min.", "r²SCAN+rVV10 single point with band energies (12 atoms, 4×4×4 k-mesh, bands at 1 k-point): 26 s on 4 vCPUs (AMD EPYC).", "BoltzTraP2, band interpolation and Boltzmann transport (12 atoms, 4 bands, 799 irreducible k-points): 23 s on 4 vCPUs (Intel Xeon).", "Together these used 72 vCPU-minutes."]}}